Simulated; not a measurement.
{"formula": "LaPoI", "space_group": "Pmmn", "property": "relaxed structure and formation energy", "method": {"name": "r²SCAN+rVV10", "program": "our DFT code", "known_error": "On layered crystals in our tests, it missed measured formation enthalpies by 0.08 eV per atom and volumes by 1.9% on average."}, "notes": ["A learned potential took the relaxation's first steps, and DFT finished it. No distortion of lower symmetry was looked for, except any that an order of spins or orbitals brings, so the crystal may be unstable against one.", "The values with spin–orbit coupling rest on a further run, with no atom moved. All the others leave it out. In our tests on six compounds, our DFT code and VASP differed by 0.01 eV per atom on average in the coupling's effect on the formation energy.", "The hull is built from a list of measured and predicted phases of these elements, in the same method. Most of those were relaxed by a learned potential and then loosely by DFT, which in a few left the potential's cell as it was.", "Without spin–orbit coupling, which lowers free atoms of Tl, Pb, Bi and Po, the cohesive energy is too high.", "The density takes Po's mass number as 209.", "Our list of phases has no other structure of this formula, so none was compared.", "Nearly all the compounds of Po from which the hull is built are copies of like elements' compounds, so a missing competing phase is likelier than usual.", "Polonium has no stable isotope, so this crystal is radioactive.", "Without spin–orbit coupling, the gap in r²SCAN+rVV10 of a compound of Pb, Bi or Po can be far wider than the real one, as it is in PbTe and Bi₂Te₃.", "With spin–orbit coupling a gap in r²SCAN+rVV10 is usually too narrow, so it needn't be nearer the real one than the gap without."], "structure": {"origin_choice": 2, "cell": {"a": 4.663, "b": 6.5, "c": 8.785}, "sites": [["La", "2a", 0.25, 0.25, 0.1496], ["Po", "2b", 0.25, 0.75, 0.118], ["I", "2b", 0.25, 0.75, 0.6034]], "relaxed_in": "r²SCAN+rVV10", "before_relaxation": {"source": "a guess, made by putting other elements into another crystal's structure, with its cell estimated from like compounds, by learned potentials and a fit to DFT's volumes", "space_group": "Pmmn", "origin_choice": 2, "cell": {"a": 4.656, "b": 6.497, "c": 9.4}, "sites": [["La", "2a", 0.25, 0.25, 0.1453], ["Po", "2b", 0.25, 0.75, 0.1035], ["I", "2b", 0.25, 0.75, 0.621]]}}, "values": {"formation_energy_eV_per_atom": -1.582, "energy_above_hull_meV_per_atom": 72, "cohesive_energy_eV_per_atom": 4.29, "band_gap_eV": 1.92, "gap_is_direct": false, "least_direct_gap_eV": 1.97, "density_g_per_cm3": 5.92, "volume_Å3_per_atom": 44.38, "magnetic_order": "none", "formation_energy_with_spin_orbit_eV_per_atom": -1.515, "band_gap_with_spin_orbit_eV": 1.33, "least_direct_gap_with_spin_orbit_eV": 1.38, "dimensions_of_bonding": 2, "is_polar": false, "nearest_neighbours_Å": {"La–I": 3.19, "La–Po": 3.26}, "neighbours": {"La": "2 I at 3.19 Å and 4 Po (2 at 3.26 and 2 at 3.31 Å)", "Po": "4 La (2 at 3.26 and 2 at 3.31 Å)", "I": "2 La at 3.19 Å (94° apart)"}, "lowest_mixture_of_other_formulas": [{"formula": "La2Po3", "space_group": "Pnma", "share_of_atoms": 0.556, "formation_energy_eV_per_atom": -1.559, "structure_is_by_analogy": true}, {"formula": "LaI3", "space_group": "Cmcm", "share_of_atoms": 0.444, "formation_energy_eV_per_atom": -1.773, "structure_is_from": "the Materials Project"}], "energy_above_that_mixture_meV_per_atom": 72}, "notes_on_the_results": {"notes": ["The strongest bonds, judged by their lengths, form layers, and the shortest contact between those is Po–I at 4.26 Å.", "The formation energy is relative to double hcp La, simple cubic Po and solid I₂.", "The relaxed crystal is itself among the listed phases, one built by analogy with a form of LaTeI.", "No moments survive from a start with parallel spins.", "The band gap is indirect, from the zone-boundary point k = (0, 0, 0.5) to a point near k = (0.45, 0, 0). The least direct gap lies at Γ. Here k is in the reciprocal axes of the conventional cell."]}, "run_times": {"relaxation_and_ground_state": ["The learned potential PET-MAD, first guess at the structure, which DFT may not use (6 atoms): 12 s on 4 vCPUs (Intel Xeon).", "Our DFT code, r²SCAN+rVV10 single point, 2 runs (6 atoms): 18 s (24 k-points) and 45 s (36 k-points, spin-polarised) on 4 vCPUs (Intel Xeon).", "Our DFT code, r²SCAN+rVV10 relaxation (6 atoms, 36 k-points, 18 steps): 3.8 min on 4 vCPUs (Intel Xeon).", "Our DFT code, r²SCAN+rVV10 relaxation (6 atoms, 144 k-points, 2 steps): 27 s on 16 vCPUs (Intel Xeon).", "Our DFT code, r²SCAN+rVV10 single point with band energies, 3 runs (6 atoms, 36 k-points): from 21 s (bands at 7 k-points) to 38 s (bands at 79 k-points) on 4 vCPUs (Intel Xeon), summing to 88 s.", "Our DFT code, r²SCAN+rVV10+SOC single point with band energies, 2 runs (6 atoms, 24 k-points): 42 s (bands at 14 k-points) and 3.8 min (with a search for the band edges over many further k-points) on 16 vCPUs (Intel Xeon).", "Together these used 1.8 vCPU-hours."]}}